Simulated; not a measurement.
{"formula": "NiIr3", "space_group": "Pmmm", "property": "Bader charges", "method": {"name": "r²SCAN, with Bader's analysis of the density", "program": "our DFT code", "known_error": "In our tests on over 100 crystals, our DFT code's and VASP's mean charges of an element differed by 0.01 e in the median, and by about 0.3 e at most, in perchlorates, where our DFT code's match a calculation with all the electrons."}, "notes": ["Sites are numbered by element in the order of the structure's list, and are given only where an element's atoms differ by 0.05 e or more.", "A Bader charge is not an oxidation state: in a salt it's usually smaller, and in an alloy it also counts how the atoms share the space.", "Our own script averages the atoms' charges, and gives any maximum of the density on a bond between two like atoms of a non-metal or metalloid to those atoms.", "Electrons between the atoms, as in an electride, count as an atom's unless the density has a maximum there.", "The values leave out spin–orbit coupling."], "caution": "The crystal's structure or ground state is in some doubt; see the notes after the results.", "values": {"mean_charges_e": {"Ni": 0.32, "Ir": -0.11}, "charges_of_unlike_sites_e": {"Ir1": -0.01, "Ir2": -0.15}, "mean_basin_volumes_Å3": {"Ni": 9.7, "Ir": 14.6}}, "structure": {"cell": {"a": 2.698, "b": 3.738, "c": 5.311}, "sites": [["Ni", "1a", 0, 0, 0], ["Ir", "1c", 0, 0, 0.5], ["Ir", "2t", 0.5, 0.5, 0.2435]], "relaxed_in": "r²SCAN", "starting_structure": "a calculated one from the Alexandria database"}, "ground_state": {"method": "r²SCAN", "program": "our DFT code", "energy_above_hull_meV_per_atom": 25, "magnetic_order": "antiferromagnetic"}, "notes_on_the_results": {"notes": ["The remaining notes are on the crystal's structure and ground state.", "Another structure of this formula, one from the Materials Project in space group I4/mmm, lies 6 meV per atom below the crystal.", "DFT often gives a metal weak moments that the real one lacks, so this one's may not be real."]}, "run_times": {"this_property": ["Our DFT code, r²SCAN single point with Bader charges (8 atoms, 1,944 k-points, spin-polarised): 75 s on 16 vCPUs (AMD EPYC)."]}}